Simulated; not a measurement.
{"formula": "Ge", "crystal": "Ge", "space_group": "Fd-3m", "property": "how much a point defect lowers the lattice thermal conductivity", "of": {"defect": "H between the atoms", "charge": 1, "unpaired_electrons": 0, "masses_amu": {"H": 1.0}, "1e20_per_cm3_as_percent_of_the_atoms": 0.23}, "series": ["Defects between the atoms in Ge, at a charge of +1, as scatterers of heat", "H between the atoms in Ge, at each charge, as a scatterer of heat", "H between the atoms in different crystals, at a charge of +1, as a scatterer of heat"], "method": {"programs": "VASP 6.6.1 for the forces, phono3py 4.13 for three-phonon scattering and the Boltzmann equation, FourPhonon 1.3 for four-phonon scattering, and our own scripts for the sum over the three lowest branches, isotope scattering (by Tamura's formula), relaxations, force constants and T-matrix", "steps": ["The defect's spin and starting structure were taken from a separate search of ours in VASP, among several structures. By that search's energies in r²SCAN, set against HSE06's band edges, this is its stable charge for Fermi levels from 0 to 0.42 eV above the valence-band top, in a gap of 0.76 eV.", "It was relaxed in r²SCAN in supercells of 64 and 216 sites, and from r²SCAN's structure in HSE06 and in PBEsol in 64, each at that method's own lattice constants, in a uniform background charge. Since one k-point can distort a defect in the small supercell, r²SCAN relaxed it there with 4 symmetric ones, and the force that one alone then leaves was taken out of the other two methods' relaxations. Its distances and stretching constants are given for the large supercell in r²SCAN, and for the small one in the other two.", "In each of those, force constants were calculated for the guest and its first neighbours, and for any far-moved or spin-bearing atoms and their neighbours, by moves of ±0.02 Å, with symmetry used for equivalent atoms. In r²SCAN's small supercell that was done for the nearest 21 atoms, out to about the second neighbours, and every method takes the outer ones' part from there. HSE06 and PBEsol take the change from the small supercell to the large one from r²SCAN. Further out, to about 11 Å, the change in the force constants comes from the defect's strain and the pure crystal's third-order constants.", "Each phonon's rate of scattering is the T-matrix's, which holds to all orders for one defect in an endless crystal (after Mingo and others, 2010). It's averaged over the defect's orientations, multiplied by the concentration, and added to the phonon's other rates. A rate that is given for a frequency is a weighted mean over the phonons within about 12% of it, each scaled to it as the fourth power (or within about 20% and as the square, for the pure crystal's). So near a sharp resonance it can be far from the rate at that very frequency. Mass and bonds interfere, so their separate parts don't add up to the whole. A resonance here is a frequency at which one scattering channel's phase shift rises through an odd multiple of π/2, where that channel scatters as strongly as it can. It may be sharp or very broad, and is counted only if the shift goes on by at least 0.1π before it falls back. The shifts are found with the crystal's spectrum smoothed over about 0.2% of its highest frequency, so a resonance that needs a sharper feature of that spectrum, such as a flat band's edge, isn't counted. In 200 tests on coarser grids of frequencies and wavevectors, 96% gave the same result within 3%. In the others the lowest resonance moved by up to 60%, or was found on only one grid.", "The pure crystal was relaxed in each method, at 0 K and with no thermal expansion. HSE06's was relaxed in r²SCAN with the hybrid's change in the forces and stress added, as found in a supercell of 64 atoms.", "Its harmonic force constants come from moving each atom by ±0.02 Å, in r²SCAN in a supercell of 216 atoms. HSE06's and PBEsol's are those, plus the method's own difference from r²SCAN in 64 atoms. Each supercell has one k-point, away from Γ, and a cutoff of 420 eV. The host's Ge has its d shell in the PAW core.", "Its third- and fourth-order constants were fitted to the forces in small, randomly shaken supercells, in r²SCAN and in PBEsol. HSE06 has no fit of its own. It takes r²SCAN's, with the third order multiplied by 1.01, the ratio of the two methods' cubic forces in one shaken supercell.", "The conductivity is the lattice's alone, with three-phonon, four-phonon and natural isotope scattering, and is a mean over directions unless one is named. Relaxation times were summed over a mesh of 29,791 wavevectors, except in the three lowest branches, which our own script summed over 6,000 distinct ones that crowd towards Γ. There the three- and four-phonon rates are interpolated, with the three-phonon ones near Γ calculated on meshes two and four times as fine. For longer waves than were calculated, both are taken to fall as the square of the frequency. What the full solution of the Boltzmann equation adds to the relaxation times' result was taken from a mesh of 9,261 wavevectors, and the tunnelling between branches was added."], "known_error": "This method missed our pass mark against measurements at 300 K. For 11 impurities that give few free carriers, r²SCAN's added thermal resistivity is typically off by a factor of 1.6, either way, where the mark was 1.5. The worst three are off by 2.5 to 3, and the conductivity itself typically by 22%. Of 21 pairs of their samples that differ clearly, 15 are in the right order. A twelfth impurity gave no result. No interstitial is in that check. It's much worse for dopants that give free carriers. For five in Si, 3C-SiC and GaN, the measured added resistivity is typically four times r²SCAN's, and can be far more, probably because the carriers' own scattering is left out. So these values aren't those of a crystal with that many free carriers. The change in the force constants is cut off beyond the nearest atoms, in every method alike. Against r²SCAN's own forces for a frozen sound wave, on ten dopants, that put the bonds' part of the scattering off by about 10% in the middle of the acoustic band, and by a typical factor of 1.5 (2.7 at worst) at the lowest frequencies tested, either way. Against published calculations of 12 defects, r²SCAN's added resistivity is within 40% for nine. For three shallow dopants it's about two to four times smaller than theirs, which we haven't explained."}, "results": {"r²SCAN": {"mean_conductivity_at_300_K_without_free_carriers_W_per_m_K": {"pure": 57.9, "1e17 per cm³": 57.9, "1e18 per cm³": 57.8, "1e19 per cm³": 56.6, "1e20 per cm³": 49.8, "1e21 per cm³": 33.0}, "defects_per_cm3_that_lower_it_by": {"a tenth": 6.1e+19, "half": "over 1e21"}, "with_1e20_defects_per_cm3": {"fall_at_300_K_percent": 14, "added_thermal_resistivity_at_300_K_m_K_per_kW": 2.8, "conductivity_at_300_K_with_part_of_the_scattering_W_per_m_K": {"the change of the bonds alone, as if the guest had no mass": 49.9}, "other_conductivities_W_per_m_K": {"at 200 K": {"pure": 90.7, "with_defects": 75.0}, "at 400 K": {"pure": 42.4, "with_defects": 37.5}, "at 600 K": {"pure": 27.0, "with_defects": 24.7}, "with boundaries that limit free paths to 20 nm, at 300 K": {"pure": 8.64, "with_defects": 7.87}, "with boundaries that limit free paths to 100 nm, at 300 K": {"pure": 19.9, "with_defects": 16.8}, "with boundaries that limit free paths to 1000 nm, at 300 K": {"pure": 37.5, "with_defects": 30.9}}, "below_which_half_of_the_heat_is_carried_by_relaxation_times_at_300_K": {"frequency_THz": {"pure": 1.7}, "free_path_nm": {"pure": 270}}, "mean_scattering_rates_of_phonons_at_300_K_per_ns": {"0.5 THz": {"by_the_defects": 0.0035, "by_their_bonds_alone": 0.0035, "in_the_pure_crystal": 0.72}, "1 THz": {"by_the_defects": 0.059, "by_their_bonds_alone": 0.059, "in_the_pure_crystal": 3.2}, "1.5 THz": {"by_the_defects": 0.73, "by_their_bonds_alone": 0.71, "in_the_pure_crystal": 8.7}, "2 THz": {"by_the_defects": 35, "by_their_bonds_alone": 33, "in_the_pure_crystal": 21}, "3 THz": {"by_the_defects": 13, "by_their_bonds_alone": 13, "in_the_pure_crystal": 58}, "4 THz": {"by_the_defects": 3.9, "by_their_bonds_alone": 3.9, "in_the_pure_crystal": 55}}}, "lowest_resonance": "none up to 5 THz, below which over 90% of the pure crystal's heat is carried", "the_guest's_neighbours": [{"to": "2 Ge", "distance_Å": 1.66, "stretching_constant_eV_per_Å2": 5.6}, {"to": "6 Ge", "distance_Å": 3.2, "stretching_constant_eV_per_Å2": 0.4}], "principal_stiffnesses_against_moving_that_atom_alone_eV_per_Å2": {"H": [0.5, 0.5, 13.8]}}, "HSE06": {"mean_conductivity_at_300_K_without_free_carriers_W_per_m_K": {"pure": 63.6, "1e17 per cm³": 63.6, "1e18 per cm³": 63.4, "1e19 per cm³": 62.0, "1e20 per cm³": 54.0, "1e21 per cm³": 35.6}, "defects_per_cm3_that_lower_it_by": {"a tenth": 5.4e+19, "half": "over 1e21"}, "with_1e20_defects_per_cm3": {"fall_at_300_K_percent": 15, "added_thermal_resistivity_at_300_K_m_K_per_kW": 2.8, "conductivity_at_300_K_with_part_of_the_scattering_W_per_m_K": {"the change of the bonds alone, as if the guest had no mass": 54.2}, "other_conductivities_W_per_m_K": {"at 200 K": {"pure": 99.6, "with_defects": 81.4}, "at 400 K": {"pure": 46.5, "with_defects": 40.6}, "at 600 K": {"pure": 29.7, "with_defects": 27.0}, "with boundaries that limit free paths to 20 nm, at 300 K": {"pure": 8.86, "with_defects": 8.01}, "with boundaries that limit free paths to 100 nm, at 300 K": {"pure": 20.7, "with_defects": 17.2}, "with boundaries that limit free paths to 1000 nm, at 300 K": {"pure": 39.8, "with_defects": 32.1}}, "below_which_half_of_the_heat_is_carried_by_relaxation_times_at_300_K": {"frequency_THz": {"pure": 1.7}, "free_path_nm": {"pure": 320}}, "mean_scattering_rates_of_phonons_at_300_K_per_ns": {"0.5 THz": {"by_the_defects": 0.0032, "by_their_bonds_alone": 0.0032, "in_the_pure_crystal": 0.64}, "1 THz": {"by_the_defects": 0.054, "by_their_bonds_alone": 0.054, "in_the_pure_crystal": 2.8}, "1.5 THz": {"by_the_defects": 0.74, "by_their_bonds_alone": 0.71, "in_the_pure_crystal": 8.0}, "2 THz": {"by_the_defects": 42, "by_their_bonds_alone": 39, "in_the_pure_crystal": 18}, "3 THz": {"by_the_defects": 13, "by_their_bonds_alone": 13, "in_the_pure_crystal": 58}, "4 THz": {"by_the_defects": 4.4, "by_their_bonds_alone": 4.4, "in_the_pure_crystal": 53}}}, "lowest_resonance": "none up to 5 THz, below which over 90% of the pure crystal's heat is carried", "the_guest's_neighbours": [{"to": "2 Ge", "distance_Å": 1.66, "stretching_constant_eV_per_Å2": 5.9}, {"to": "6 Ge", "distance_Å": 3.19, "stretching_constant_eV_per_Å2": 0.4}], "principal_stiffnesses_against_moving_that_atom_alone_eV_per_Å2": {"H": [0.4, 0.4, 13.7]}}, "PBEsol": {"mean_conductivity_at_300_K_without_free_carriers_W_per_m_K": {"pure": 48.4, "1e17 per cm³": 48.4, "1e18 per cm³": 48.3, "1e19 per cm³": 47.1, "1e20 per cm³": 40.9, "1e21 per cm³": 27.5}, "defects_per_cm3_that_lower_it_by": {"a tenth": 5e+19, "half": "over 1e21"}, "with_1e20_defects_per_cm3": {"fall_at_300_K_percent": 16, "added_thermal_resistivity_at_300_K_m_K_per_kW": 3.8, "conductivity_at_300_K_with_part_of_the_scattering_W_per_m_K": {"the change of the bonds alone, as if the guest had no mass": 41.1}, "other_conductivities_W_per_m_K": {"at 200 K": {"pure": 77.1, "with_defects": 62.3}, "at 400 K": {"pure": 35.0, "with_defects": 30.5}, "at 600 K": {"pure": 21.8, "with_defects": 19.7}, "with boundaries that limit free paths to 20 nm, at 300 K": {"pure": 7.3, "with_defects": 6.57}, "with boundaries that limit free paths to 100 nm, at 300 K": {"pure": 16.0, "with_defects": 13.2}, "with boundaries that limit free paths to 1000 nm, at 300 K": {"pure": 30.3, "with_defects": 24.2}}, "below_which_half_of_the_heat_is_carried_by_relaxation_times_at_300_K": {"frequency_THz": {"pure": 1.4}, "free_path_nm": {"pure": 370}}, "mean_scattering_rates_of_phonons_at_300_K_per_ns": {"0.5 THz": {"by_the_defects": 0.0047, "by_their_bonds_alone": 0.0047, "in_the_pure_crystal": 0.77}, "1 THz": {"by_the_defects": 0.095, "by_their_bonds_alone": 0.094, "in_the_pure_crystal": 3.5}, "1.5 THz": {"by_the_defects": 19, "by_their_bonds_alone": 17, "in_the_pure_crystal": 12}, "2 THz": {"by_the_defects": 37, "by_their_bonds_alone": 36, "in_the_pure_crystal": 34}, "3 THz": {"by_the_defects": 16, "by_their_bonds_alone": 16, "in_the_pure_crystal": 80}, "4 THz": {"by_the_defects": 2.6, "by_their_bonds_alone": 2.5, "in_the_pure_crystal": 99}}}, "lowest_resonance": "none up to 4.3 THz, below which over 90% of the pure crystal's heat is carried", "the_guest's_neighbours": [{"to": "2 Ge", "distance_Å": 1.67, "stretching_constant_eV_per_Å2": 5.7}, {"to": "6 Ge", "distance_Å": 3.2, "stretching_constant_eV_per_Å2": 0.3}], "principal_stiffnesses_against_moving_that_atom_alone_eV_per_Å2": {"H": [0.3, 0.3, 12.7]}}}, "agreement": "At 300 K, 1e20 of these defects per cm³ lower the mean conductivity by 14% in r²SCAN, 15% in HSE06 and 16% in PBEsol. So the methods roughly agree on the added resistivity, whose largest value is 1.36 times the smallest. None of them has a resonance in the range that was searched.", "structure": {"host": {"cell_in_Å": {"r²SCAN": {"a": 5.68}, "HSE06": {"a": 5.675}, "PBEsol": {"a": 5.701}}, "sites_in_r²SCAN": [["Ge", "8a", 0.125, 0.125, 0.125]], "origin_choice": 2, "starting_structure": "a measured one from the Crystallography Open Database"}, "the_guest's_place_in_r²SCAN_as_fractions_of_the_cell": [0.5, 0.75, 0.249], "nearby_atoms_in_r²SCAN_in_Å_from_the_guest_with_x_along_a_and_y_in_the_plane_of_a_and_b": [["H", 0.0, 0.0, 0.0], ["Ge", 0.96, -0.96, -0.96], ["Ge", -0.96, 0.96, 0.96], ["Ge", -2.2, 2.2, -0.73], ["Ge", -0.73, -2.2, -2.2], ["Ge", 0.74, 2.2, 2.2], ["Ge", -2.2, -0.74, 2.2], ["Ge", 2.2, -2.2, 0.74], ["Ge", 2.2, 0.74, -2.2], ["Ge", 3.57, 2.13, -0.7], ["Ge", -2.13, -3.56, -0.7], ["Ge", -0.7, -2.13, 3.57], ["Ge", 0.7, 2.13, -3.56], ["Ge", -2.13, -0.7, -3.56], ["Ge", 2.13, 3.56, 0.7], ["Ge", -3.56, -2.13, 0.7], ["Ge", 3.57, -0.7, 2.13], ["Ge", 0.7, -3.56, 2.13], ["Ge", -0.7, 3.56, -2.13], ["Ge", -3.56, 0.7, -2.13], ["Ge", 2.13, 0.7, 3.57]]}, "notes": {"on all the methods": ["These values are for this defect alone, spread at random, with no clusters or precipitates. The higher concentrations may be far more than the crystal can dissolve.", "A charged defect comes with free carriers or with other defects that balance its charge, and their own scattering is left out, as is any heat that carriers conduct. For a shallow dopant, the free carriers can scatter more than the dopant does.", "Spin–orbit coupling is left out.", "In r²SCAN, the added resistivity at 1e20 per cm³ changes by 1.7% without the finest mesh of wavevectors, by relaxation times, and by 2.4% if the second neighbours' own force constants come from the strain alone.", "The pure crystal's band gap closes, or nearly so, at Γ in PBEsol. The supercells' k-points avoid Γ, and have a gap.", "The pure crystal's own force constants and scattering rates were calculated once beforehand, in 178 core-hours, which the runs below leave out.", "VASP prints its BRMIX warning once in a charged cell's first, rough run, since that starts from neutral atoms' density. That one is harmless."], "on r²SCAN": ["The guest is held so loosely that it would move by 0.28 Å (root mean square) along its softest direction at 300 K, against 0.08 Å in the pure crystal. Harmonic force constants describe that poorly, so these values are rough."], "on HSE06": ["The guest is held so loosely that it would move by 0.30 Å (root mean square) along its softest direction at 300 K, against 0.08 Å in the pure crystal. Harmonic force constants describe that poorly, so these values are rough."], "on PBEsol": ["The guest is held so loosely that it would move by 0.36 Å (root mean square) along its softest direction at 300 K, against 0.09 Å in the pure crystal. Harmonic force constants describe that poorly, so these values are rough.", "Left free, it lost some of the symmetry of r²SCAN's structure in the small supercell, but gained under 1 meV by that. The single k-point lacks that symmetry too and is the likely cause, so it was relaxed again with the symmetry held, and that is the structure used."]}, "run_times": ["r²SCAN relaxation in VASP, 2 runs (65 to 217 atoms): 519 to 752 s each on 32 vCPUs (AMD EPYC).", "r²SCAN relaxation in VASP (65 atoms): 46 s on 16 vCPUs (Intel Xeon).", "r²SCAN force constants in VASP (65 atoms): 739 s on 16 vCPUs (AMD EPYC).", "the change in the force constants, and the supercell's stability, 4 runs: 1 to 2 s each on 4 vCPUs (AMD EPYC, Intel Xeon).", "r²SCAN force constants in VASP, 3 runs (217 atoms): 864 to 1,618 s each on 32 vCPUs (AMD EPYC, Intel Xeon).", "the T-matrix, and the Boltzmann equation in phono3py, 3 runs: 258 to 660 s each on 16 vCPUs (AMD EPYC, Intel Xeon).", "the scattering's phase shifts, for any resonances, 3 runs: 67 to 78 s each on 16 vCPUs (Intel Xeon).", "HSE06 relaxation in VASP (65 atoms): 450 s on 16 vCPUs (Intel Xeon).", "HSE06 force constants in VASP (65 atoms): 1,966 s on 16 vCPUs (AMD EPYC).", "PBEsol relaxation in VASP, 2 runs (65 atoms): 48 to 59 s each on 16 vCPUs (AMD EPYC, Intel Xeon).", "PBEsol force constants in VASP (65 atoms): 290 s on 16 vCPUs (AMD EPYC)."]}